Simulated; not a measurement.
{"material": "YRhGa", "space_group": "Pnma (62)", "method": "Plane-wave PAW DFT in our DFT code, on a perfect, fully ordered crystal, which may really be disordered, or stable only at another pressure or temperature. The main method, r²SCAN, relaxed it at 0 K within its space group, and searched its primitive cell for a lower electronic or magnetic state. Its Fermi surface is in r²SCAN, PBEsol, LAK (the meta-GGA of Lebeda, Aschebrock and Kümmel), HSE06 and r²SCAN with spin–orbit coupling, all from that structure and any moments, with no further search. Spin–orbit coupling is left out unless it's named. The interpolated bands were cut into sheets at a row of energies, for a thermal mean at 295 K, and Chambers's formula was summed over the electrons' semiclassical orbits on them, without magnetic breakdown. Except in any section on phonons, the scattering isn't calculated. Every state is assumed to have either the same mean free path λ or the same relaxation time, whose size then cancels from the weak-field Hall coefficient. In r²SCAN, PBEsol, LAK, HSE06 and r²SCAN with spin–orbit coupling the sheets are the program's coarser ones, since the run with the usual ones failed. The Hall tensors for assumed scattering in r²SCAN, PBEsol, LAK, HSE06 and r²SCAN with spin–orbit coupling, at 295 K, and any bands' parts of them, come instead from further runs, in which our own code summed the weak-field limit of Chambers's formula over the sheets' triangles, with no orbits. Those sheets were cut at the usual accuracy, though in PBEsol, HSE06 and r²SCAN with spin–orbit coupling without the program's optional refinement.", "definitions": "The Hall tensor R is that of E = (R B) × J, and is negative for electrons. Its mean is a third of its trace. The Hall density is 1/|eR|, from that mean, and counts the carriers only for a single round pocket. ρλ is the resistivity times an equal path, and its mean is that of the mean conductivity. The Hall mobility is the size of the mean R over the mean resistivity, so in an anisotropic metal it mixes directions. It's left out where the anisotropy is extreme, or puts it above the mobility for every choice of axes. The ballistic conductance is per area of the named plane. x lies along a, y in the plane of a and b, and z at right angles to both.", "tests": "Our tests, as shares of a Hall tensor's largest component (or of 0.5e-10 m³/C, if that is more), for assumed scattering: in the main method, finer meshes and sheets moved about 4,000 metals' tensors at 0 K by a median 0.3%, about one in 100 by over 10%, and the worst by 56%. Our own sum over the triangles stands in for the orbits where the usual sheets failed, where ρλ differs over tenfold between directions, or where the tensors at 0 and 295 K lie very far apart. In PBEsol, VASP with BoltzTraP2 repeated 131 cells of up to 8 atoms within a median 2.5% for equal paths and 5% for equal times, though a tenth were over about 20% off, and the worst 73%. The finer settings moved the mean transverse magnetoresistance at 100 T nm by a median 0.3% of itself and up to 20%, where it's over 0.001%. HSE06's k-mesh is twice as coarse as the others', and neither it nor the phonons' meshes were tested.", "lab_check": "Our Hall coefficients missed their lab check, which was fixed beforehand for equal paths. In 15 nonmagnetic compounds at room temperature, two of them silicides and none an aluminide, the main method's differed from the measured ones by a median 59%, with one sign wrong, and 5 of 14 elements' signs were wrong too. For equal times the compounds' differed by 57%, with no sign wrong. With the phonons' own scattering they differed by 39%, with no sign wrong, in the 14 that gave a value. Most of the measurements are of films or were read off figures, and three doubtful ones were left out. Other studies of three of our worst misses, which we looked for only afterwards, differ from those used by up to tenfold and lie nearer to ours, so these figures may overstate our errors up to twofold.", "series": ["Crystals in Pnma with 4 Ga, 4 Y and 4 X in the primitive cell: Hall coefficients", "Crystals in Pnma with 4 Rh, 4 Y and 4 X in the primitive cell: Hall coefficients"], "doubts": ["Some of these results are doubtful; see the notes after them."], "with_the_phonons'_scattering": "Its phonons weren't calculated, so its stability is unchecked too.", "Hall_coefficient_at_295_K_for_assumed_scattering_1e-10_m3_C": {"r²SCAN": {"equal_mean_free_paths": {"field along a": 4.96, "field along b": -10.4, "field along c": 3.54, "mean": -0.625}, "equal_relaxation_times": {"field along a": 4.73, "field along b": -8.36, "field along c": 3.57, "mean": -0.02}}, "PBEsol": {"equal_mean_free_paths": {"field along a": 4.81, "field along b": -9.41, "field along c": 3.64, "mean": -0.32}, "equal_relaxation_times": {"field along a": 4.67, "field along b": -7.46, "field along c": 3.45, "mean": 0.217}}, "LAK": {"equal_mean_free_paths": {"field along a": 5.16, "field along b": -10.8, "field along c": 3.38, "mean": -0.744}, "equal_relaxation_times": {"field along a": 4.87, "field along b": -8.93, "field along c": 3.46, "mean": -0.199}}, "HSE06": {"equal_mean_free_paths": {"field along a": 5.46, "field along b": -11.6, "field along c": 3.21, "mean": -0.99}, "equal_relaxation_times": {"field along a": 4.72, "field along b": -9.52, "field along c": 3.31, "mean": -0.496}}, "r²SCAN with spin–orbit coupling": {"equal_mean_free_paths": {"field along a": 5.16, "field along b": -9.41, "field along c": 3.25, "mean": -0.336}, "equal_relaxation_times": {"field along a": 4.85, "field along b": -6.84, "field along c": 3.55, "mean": 0.521}}}, "its_mean_for_equal_paths": {"sign": "All 5 methods with a value have it negative, though they share that assumption.", "range_across_methods_1e-10_m3_C": 0.67, "as_percent_of_their_mean_size": 110.0, "equal_times_give_the_opposite_sign_in": ["PBEsol", "r²SCAN with spin–orbit coupling"]}, "by_band_in_r²SCAN_for_equal_paths": {"about": "The bands near the Fermi level, upwards in energy, but for those with next to no part. Two that a screw axis sticks together on a face of the zone count as one.", "bands": [{"percent_of_the_conductivity": 7.5, "part_of_the_mean_Hall_coefficient_1e-10_m3_C": 2.06}, {"percent_of_the_conductivity": 52.3, "part_of_the_mean_Hall_coefficient_1e-10_m3_C": -1.06}, {"percent_of_the_conductivity": 40.2, "part_of_the_mean_Hall_coefficient_1e-10_m3_C": -1.62}]}, "magnetoresistance": {"about": "The rise of the resistivity in a field, in % and to no finer than 0.001, for equal paths. It depends only on the field times the path. A mean is over fields and currents along x, y and z. These values have no lab check.", "transverse_mean": {"r²SCAN": {"100 T nm": 3.2, "1000 T nm": 62.0}, "PBEsol": {"100 T nm": 3.3, "1000 T nm": 64.0}, "LAK": {"100 T nm": 3.2, "1000 T nm": 59.0}, "HSE06": {"100 T nm": 3.1, "1000 T nm": 59.0}, "r²SCAN with spin–orbit coupling": {"100 T nm": 3.5, "1000 T nm": 74.0}}, "longitudinal_mean": {"r²SCAN": {"100 T nm": 1.7, "1000 T nm": 29.0}, "PBEsol": {"100 T nm": 1.7, "1000 T nm": 29.0}, "LAK": {"100 T nm": 1.7, "1000 T nm": 28.0}, "HSE06": {"100 T nm": 1.7, "1000 T nm": 29.0}, "r²SCAN with spin–orbit coupling": {"100 T nm": 1.4, "1000 T nm": 23.0}}, "in_r²SCAN_at_100_T_nm": {"field along x": {"current along x": 1.2, "current along y": 0.58, "current along z": 4.3}, "field along y": {"current along x": 2.7, "current along y": 0.46, "current along z": 5.9}, "field along z": {"current along x": 4.1, "current along y": 1.6, "current along z": 3.4}}}, "Fermi_surface": {"r²SCAN": {"rho_lambda_1e-16_ohm_m2": {"along a": 15.5, "along b": 9.58, "along c": 49.5, "mean": 15.9}, "mean_speed_1e5_m_s": 4.45, "ballistic_conductance_1e15_S_m2": {"(001)": 0.236, "(100)": 0.451, "(010)": 0.622, "(110)": 0.617, "(101)": 0.375, "(011)": 0.559, "(111)": 0.567}}, "PBEsol": {"rho_lambda_1e-16_ohm_m2": {"along a": 15.0, "along b": 9.57, "along c": 46.8, "mean": 15.6}, "mean_speed_1e5_m_s": 4.15, "ballistic_conductance_1e15_S_m2": {"(001)": 0.245, "(100)": 0.462, "(010)": 0.625, "(110)": 0.625, "(101)": 0.386, "(011)": 0.563, "(111)": 0.574}}, "LAK": {"rho_lambda_1e-16_ohm_m2": {"along a": 15.4, "along b": 9.62, "along c": 52.5, "mean": 16.0}, "mean_speed_1e5_m_s": 4.57, "ballistic_conductance_1e15_S_m2": {"(001)": 0.228, "(100)": 0.454, "(010)": 0.621, "(110)": 0.614, "(101)": 0.376, "(011)": 0.556, "(111)": 0.564}}, "HSE06": {"rho_lambda_1e-16_ohm_m2": {"along a": 15.3, "along b": 9.46, "along c": 54.7, "mean": 15.8}, "mean_speed_1e5_m_s": 5.26, "ballistic_conductance_1e15_S_m2": {"(001)": 0.224, "(100)": 0.455, "(010)": 0.628, "(110)": 0.624, "(101)": 0.376, "(011)": 0.561, "(111)": 0.571}}, "r²SCAN with spin–orbit coupling": {"rho_lambda_1e-16_ohm_m2": {"along a": 16.3, "along b": 9.65, "along c": 52.9, "mean": 16.3}, "mean_speed_1e5_m_s": 4.36, "ballistic_conductance_1e15_S_m2": {"(001)": 0.221, "(100)": 0.431, "(010)": 0.614, "(110)": 0.604, "(101)": 0.359, "(011)": 0.551, "(111)": 0.555}}}, "at_0_K": {"Hall_coefficient_1e-10_m3_C": {"r²SCAN": {"equal_mean_free_paths": {"field along a": 5.43, "field along b": -11.9, "field along c": 3.86, "mean": -0.887}, "equal_relaxation_times": {"field along a": 5.12, "field along b": -9.74, "field along c": 3.91, "mean": -0.238}}}, "largest_change_of_a_component_with_finer_meshes_and_sheets_in_r²SCAN": {"equal_mean_free_paths": {"1e-10_m3_C": 0.025, "percent_of_the_largest_component": 0.2}, "equal_relaxation_times": {"1e-10_m3_C": 0.026, "percent_of_the_largest_component": 0.3}}}, "copper_calculated_likewise": {"Hall_coefficient_at_295_K_1e-10_m3_C": {"with_the_phonons'_scattering": {"r²SCAN": -0.399, "PBEsol": -0.389, "RPBE": -0.477}, "equal_mean_free_paths": {"r²SCAN": -0.357, "PBEsol": -0.358, "LAK": -0.35, "HSE06": -0.375}, "equal_relaxation_times": {"r²SCAN": -0.452, "PBEsol": -0.453, "LAK": -0.444, "HSE06": -0.472}}, "transverse_magnetoresistance_at_100_T_nm_percent": {"r²SCAN": 0.027, "PBEsol": 0.027, "LAK": 0.027, "HSE06": 0.028}}, "structure_in_r²SCAN": {"conventional_cell": {"lengths_A": [6.7991, 4.3157, 7.7018], "angles_deg": [90.0, 90.0, 90.0]}, "primitive_vectors_A": [[6.7991, 0.0, 0.0], [0.0, 4.3157, 0.0], [0.0, 0.0, 7.7018]], "fractional_sites": [["Y", 0.0262, 0.25, 0.1886], ["Y", 0.4738, 0.75, 0.6886], ["Y", 0.9738, 0.75, 0.8114], ["Y", 0.5262, 0.25, 0.3114], ["Rh", 0.2722, 0.25, 0.8902], ["Rh", 0.2278, 0.75, 0.3902], ["Rh", 0.7278, 0.75, 0.1098], ["Rh", 0.7722, 0.25, 0.6098], ["Ga", 0.1557, 0.25, 0.5689], ["Ga", 0.3443, 0.75, 0.0689], ["Ga", 0.8443, 0.75, 0.4311], ["Ga", 0.6557, 0.25, 0.9311]]}, "notes_on_the_results": {"doubts": ["In HSE06 the program warned of a possible lower state, with a gap or unpaired spins, though true metals can get that warning too. None was searched for.", "In r²SCAN its bands' parts of the mean Hall coefficient for equal paths nearly cancel, so unequal scattering could change even its sign.", "In r²SCAN its ρλ differs 5.2-fold between directions, so a polycrystal's Hall coefficient can lie far from this mean."]}, "run_times": ["r²SCAN relaxation of the crystal, with a search for lower electronic states, in our DFT code (12 atoms): 246 s on 32 vCPUs (Intel Xeon).", "r²SCAN Fermi sheets at 295 K, with their orbits in a magnetic field, in our DFT code, in which at least one calculation stopped for want of memory: 147 s on 16 vCPUs (Intel Xeon).", "r²SCAN Fermi sheets at 295 K, with their orbits in a magnetic field, in our DFT code (12 atoms): 56 s on 16 vCPUs (AMD EPYC).", "r²SCAN Fermi sheets at 0 K, with their orbits in a magnetic field, in our DFT code, 2 runs (12 atoms): 103 to 261 s each on 16 vCPUs (Intel Xeon).", "PBEsol Fermi sheets at 295 K, with their orbits in a magnetic field, in our DFT code, in which at least one calculation stopped for want of memory: 198 s on 16 vCPUs (Intel Xeon).", "PBEsol Fermi sheets at 295 K, with their orbits in a magnetic field, in our DFT code (12 atoms): 52 s on 16 vCPUs (AMD EPYC).", "LAK Fermi sheets at 295 K, with their orbits in a magnetic field, in our DFT code, in which at least one calculation stopped for want of memory: 329 s on 16 vCPUs (Intel Xeon).", "LAK Fermi sheets at 295 K, with their orbits in a magnetic field, in our DFT code (12 atoms): 46 s on 16 vCPUs (AMD EPYC).", "HSE06 Fermi sheets at 295 K, with their orbits in a magnetic field, in our DFT code, in which at least one calculation stopped for want of memory: 146 s on 16 vCPUs (AMD EPYC).", "HSE06 Fermi sheets at 295 K, with their orbits in a magnetic field, in our DFT code (12 atoms): 67 s on 16 vCPUs (Intel Xeon).", "r²SCAN with spin–orbit coupling Fermi sheets at 295 K, with their orbits in a magnetic field, in our DFT code, in which at least one calculation stopped for want of memory: 221 s on 16 vCPUs (AMD EPYC).", "r²SCAN with spin–orbit coupling Fermi sheets at 295 K, with their orbits in a magnetic field, in our DFT code (12 atoms): 80 s on 16 vCPUs (AMD EPYC).", "r²SCAN Fermi sheets at 295 K, for the sum over their triangles, in our DFT code (12 atoms): 457 s on 16 vCPUs (Intel Xeon).", "PBEsol Fermi sheets at 295 K, for the sum over their triangles, in our DFT code (12 atoms): 45 s on 16 vCPUs (Intel Xeon).", "LAK Fermi sheets at 295 K, for the sum over their triangles, in our DFT code, 2 runs (12 atoms): 38 to 517 s each on 16 vCPUs (AMD EPYC, Intel Xeon).", "HSE06 Fermi sheets at 295 K, for the sum over their triangles, in our DFT code (12 atoms): 165 s on 16 vCPUs (Intel Xeon).", "r²SCAN with spin–orbit coupling Fermi sheets at 295 K, for the sum over their triangles, in our DFT code (12 atoms): 137 s on 16 vCPUs (AMD EPYC)."]}